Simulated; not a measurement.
{"formula": "CoSn", "space_group": "Pnma", "property": "orbital make-up of the electronic states", "method": {"name": "r²SCAN, with Löwdin's projections of the states", "program": "our DFT code", "known_error": "In our tests on 61 crystals, our DFT code and VASP agreed within 0.05 eV on a centre and 1 point on a share nine times in ten, but another choice of orbitals often changes a share by 10 to 60% of itself, and typically moves a centre by 0.1 eV, or by 0.3 for an early metal's d and 0.7 for a metal's p."}, "notes": ["Our DFT code projects the states on free atoms' orbitals, made orthogonal by Löwdin's method, and our own script averages over energy, so counts and shares are approximate.", "A shell's centre is the mean energy of the middle 80% of its filled states, over all its element's atoms, and its marks are the means around their 10% and 90% points. Its count includes its share of the bonds, so a formally empty shell has one too.", "Energies are from the valence-band top, and states are counted down to −12 eV, or −17 for Sn 5s and Sn 5p. A shell may have gaps between its marks, so its centre is a mean and needn't be a level. Weight in a distant band can pull a mark far out, and the centre too.", "The shares of the highest filled and the lowest empty state are means over any states that are degenerate with them. Those within 0.3 eV can differ, since a flatter band nearby can outweigh that state.", "The rest of the states lies in shells that aren't named, such as most elements' outer s, or in no orbital, as between the atoms. Most metals' empty p shells aren't projected on, so their neighbours' counts and shares take in part of that weight.", "These states are calculated without spin–orbit coupling, which would split Sn 5p.", "The remaining notes are on the crystal's structure and ground state.", "r²SCAN puts the magnetic metals Cr, Fe and Co too low in energy beside many of their compounds, so one that has been made can seem unstable, most of all where that element is among its competing phases.", "In an intermetallic compound, boride, carbide or silicide of a transition metal, the gap in r²SCAN can be too wide as well as too narrow.", "r²SCAN can choose the wrong magnetic order, or give one to a crystal that really has none."], "caution": "The crystal's structure or ground state is in some doubt; see the notes after the results.", "structure": {"cell": {"a": 5.961, "b": 3.485, "c": 6.53}, "sites": [["Co", "4c", 0.0053, 0.25, 0.2007], ["Sn", "4c", 0.2027, 0.25, 0.5725]], "relaxed_in": "r²SCAN", "starting_structure": "a guess, made by putting other elements into a known structure and scaling its cell"}, "values": {"filled_shells": {"Co 3d": {"electrons_per_atom": 7.9, "centre_eV": -1.97, "lower_mark_eV": -3.5, "upper_mark_eV": -0.7}, "Sn 5s": {"electrons_per_atom": 1.5, "centre_eV": -7.58, "lower_mark_eV": -10.2, "upper_mark_eV": -3.2}, "Sn 5p": {"electrons_per_atom": 2.8, "centre_eV": -3.36, "lower_mark_eV": -7.5, "upper_mark_eV": -1.0}}, "shares_within_0.3_eV_of_the_valence_band_top_percent": {"Co 3d": 69, "Sn 5p": 22, "Sn 5s": 2, "the rest": 6}, "shares_within_0.3_eV_of_the_conduction_band_bottom_percent": {"Co 3d": 83, "Sn 5p": 11, "Sn 5s": 4, "the rest": 2}, "shares_of_the_highest_filled_state_percent": {"Co 3d": 61, "Sn 5p": 31, "Sn 5s": 1, "the rest": 7}, "shares_of_the_lowest_empty_state_percent": {"Co 3d": 87, "Sn 5p": 9, "Sn 5s": 2, "the rest": 2}}, "ground_state": {"method": "r²SCAN", "program": "our DFT code", "energy_above_hull_meV_per_atom": 147, "magnetic_order": "antiferromagnetic"}, "notes_on_the_results": {"notes": ["The remaining notes are on the crystal's structure and ground state.", "Started from a learned potential's guess instead, DFT relaxes the crystal into another form, with space group P6_3/mmc and 17.28 Å³ per atom, which is 61 meV per atom lower.", "Another structure of this formula, one from the Materials Project in space group P6/mmm, lies 82 meV per atom below the crystal."]}, "run_times": {"this_property": ["Our DFT code, r²SCAN single point with density of states (8 atoms, 225 k-points, 1,440-point k-mesh for the density of states, spin-polarised): 86 s on 16 vCPUs (AMD EPYC)."]}}